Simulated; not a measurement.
{"formula": "Sr6MnO8", "space_group": "Fm-3m", "property": "refractive index and optical absorption", "method": {"name": "r²SCAN+U by independent particles, moved to HSE06's gap, without excitons, local fields, phonons or spin–orbit coupling", "program": "dft", "known_error": "We have no test on magnets, and in our tests on 54 other crystals with direct gaps over 1.2 eV, it missed the refractive index measured below the gap by 3% on average."}, "notes": ["In a magnet one shift for all transitions is crude, and those within an ion's own shell, which colour many such crystals, are missing. Its magnetic order, with its orbitals, has less symmetry than the given structure, and so adds to any difference between polarisations. Domains, or warmth, would average that part out.", "The onsets share the error of HSE06's gap. In our tests on 44 magnetic insulators of 3d metals, HSE06 missed the measured gap, mostly an edge of absorption, by 0.7 eV on average, and was usually too wide.", "The remaining notes are on the crystal's structure and ground state.", "In our tests on oxides, the gap in r²SCAN with a U missed measured ones by 0.5 eV on average, and was about as often too wide as too narrow.", "r²SCAN+U can choose the wrong magnetic order, or give one to a crystal that really has none."], "caution": "Some of these results are doubtful; see the notes after them.", "structure": {"cell": {"a": 9.996}, "sites": [["Sr", "24d", 0, 0.25, 0.25], ["Mn", "4a", 0, 0, 0], ["O", "8c", 0.25, 0.25, 0.25], ["O", "24e", 0.201, 0, 0]], "relaxed_in": "r²SCAN+U (U = 1.7 eV on Mn)", "starting_structure": "a guess, made by putting other elements into another crystal's structure, and relaxing or resizing it with learned potentials"}, "values": {"refractive_index_at_long_wavelengths": 1.9, "electronic_permittivity": 3.61, "refractive_index_at_589_nm": 1.97, "abbe_number": 18, "onset_of_direct_absorption_at_1_per_μm_eV": 3.62, "onset_above_band_gap_eV": 0.27, "onset_of_direct_absorption_at_10_per_μm_eV": 3.79, "direct_absorption_at_589_nm_per_μm": 0, "efficiency_of_an_ideal_solar_cell_0.5_μm_thick_by_direct_absorption_percent": 0.8}, "ground_state": {"method": "r²SCAN+U", "program": "dft", "energy_above_hull_meV_per_atom": 98, "magnetic_order": "antiferromagnetic"}, "notes_on_the_results": {"notes": ["Every transition is moved up by 1.15 eV, which makes the least direct gap 3.35 eV, as in HSE06. That is also its band gap.", "The transition across r²SCAN+U's least direct gap is forbidden or nearly so: its Kane energy 2|p|²/m is under 0.01 eV. The first transition at that point whose mean Kane energy is 1 eV or more lies 0.89 eV higher.", "The polarisations' onsets lie close together: their spread, from where one reaches 1 per μm to where all do, is 0.02 eV.", "Up to 10 eV, the mean ε₂, smoothed by 0.1 eV, has peaks of 2.8 at 4.0 eV and 4.4 at 5.9 eV.", "The order of its spins splits polarisations that the given structure makes alike, so the spread of the onsets is unsure, and the birefringence may owe something to that order.", "The remaining notes are on the crystal's structure and ground state.", "The spins lie 7.1 Å or more apart and hardly couple, so they would be paramagnetic at all but the lowest temperatures."]}, "run_times": {"this_property": ["HSE06 single point with band energies (30 atoms, 3×3×3 k-mesh, bands at 5 k-points, spin-polarised): 36 s on 32 vCPUs (AMD EPYC).", "r²SCAN+U single point with independent-particle optics (30 atoms, 108 k-points, 294 bands, k·p interpolation between the k-points, spin-polarised): 2.3 min on 16 vCPUs (AMD EPYC).", "r²SCAN+U single point with independent-particle optics (30 atoms, 108 k-points, 1 k-point for the optics, 115 empty bands, spin-polarised): 83 s on 16 vCPUs (AMD EPYC).", "Together these used 79 vCPU-minutes."]}}